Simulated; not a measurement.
{"formula": "RbCrAs2O7", "space_group": "P-1", "property": "Bader charges", "method": {"name": "r²SCAN+U (U = 1 eV on Cr), with Bader's analysis of the density", "program": "our DFT code", "known_error": "In our tests on over 100 crystals, our DFT code's and VASP's mean charges of an element differed by 0.01 e in the median, and by about 0.3 e at most, in perchlorates, where our DFT code's match a calculation with all the electrons."}, "notes": ["A Bader charge is not an oxidation state: in a salt it's usually smaller, and in an alloy it also counts how the atoms share the space.", "Our own script averages the atoms' charges, and gives any maximum of the density on a bond between two like atoms of a non-metal or metalloid to those atoms.", "The remaining notes are on the crystal's structure and ground state.", "In our tests on oxides, the gap in r²SCAN with a U missed measured ones by 0.5 eV on average, and was about as often too wide as too narrow.", "r²SCAN+U can choose the wrong magnetic order, or give one to a crystal that really has none."], "values": {"mean_charges_e": {"Rb": 0.89, "Cr": 1.99, "As": 2.83, "O": -1.22}, "mean_basin_volumes_Å3": {"Rb": 26.0, "Cr": 7.7, "As": 7.8, "O": 15.6}}, "structure": {"cell": {"a": 6.376, "b": 6.478, "c": 8.287, "alpha": 96.21, "beta": 103.9, "gamma": 103.54}, "sites": [["Rb", "1a", 0, 0, 0], ["Rb", "1b", 0, 0, 0.5], ["Cr", "2i", 0.3771, 0.6874, 0.2276], ["As", "2i", 0.1754, 0.4686, 0.8116], ["As", "2i", 0.4896, 0.2461, 0.3345], ["O", "2i", 0.0879, 0.6829, 0.2767], ["O", "2i", 0.2165, 0.648, 0.983], ["O", "2i", 0.2298, 0.6228, 0.6536], ["O", "2i", 0.3216, 0.3747, 0.2213], ["O", "2i", 0.3302, 0.2917, 0.8231], ["O", "2i", 0.4298, 1.0015, 0.222], ["O", "2i", 0.458, 0.2482, 0.5286]], "relaxed_in": "r²SCAN+U (U = 1 eV on Cr)", "starting_structure": "a guess, made by putting other elements into another crystal's structure, and relaxing or resizing it with learned potentials"}, "ground_state": {"method": "r²SCAN+U", "program": "our DFT code", "energy_above_hull_meV_per_atom": 0, "magnetic_order": "antiferromagnetic"}, "run_times": {"this_property": ["Our DFT code, r²SCAN+U single point with Bader charges (22 atoms, 120 k-points, spin-polarised): 40 s on 16 vCPUs (AMD EPYC)."]}}